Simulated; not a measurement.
{"formula": "Li3TaO4", "space_group": "C2/c", "property": "point defect", "of": {"defect": "O vacancy", "site": ["O", "8f", 0.1956, 0.1249, 0.3678]}, "method": {"name": "DD-RSH-CAM supercell at one k-point, with the atoms held where r²SCAN left them after a search in PBEsol, and corrected for its size", "program": "VASP 6.6.1, with our DFT code for the band gap and the permittivities, and pydefect 0.10.1 for the correction", "known_error": "Seven anion vacancies' levels were 0.2 eV from measured ones on average."}, "notes": ["The remaining notes are on the crystal's structure and ground state.", "In a wide-gap oxide of Ti, V, Nb, Ta, Mo or W, the gap in r²SCAN is typically 0 to 15% below the measured edge of absorption, by our tests."], "caution": "Some of these results are doubtful; see the notes after them.", "structure": {"cell": {"a": 8.478, "b": 8.494, "c": 9.28, "beta": 117.06}, "sites": [["Li", "8f", 0.0413, 0.1023, 0.1251], ["Li", "8f", 0.1809, 0.3767, 0.3637], ["Li", "8f", 0.1869, 0.1186, 0.8862], ["Ta", "8f", 0.0796, 0.3583, 0.6248], ["O", "8f", 0.0578, 0.3904, 0.1126], ["O", "8f", 0.0606, 0.1372, 0.6179], ["O", "8f", 0.1657, 0.3762, 0.8625], ["O", "8f", 0.1956, 0.1249, 0.3678]], "relaxed_in": "r²SCAN", "starting_structure": "a measured one from the Crystallography Open Database"}, "values": {"host_band_gap_eV": 7.95, "stable_charges": [2, 1, 0, -1, -2], "further_charges_may_be_stable": true, "transition_levels": [{"charges": "+2/+1", "above_valence_band_eV": 5.05, "below_conduction_band_eV": 2.9}, {"charges": "+1/0", "above_valence_band_eV": 5.76, "below_conduction_band_eV": 2.18}, {"charges": "0/-1", "above_valence_band_eV": 6.45, "below_conduction_band_eV": 1.5}, {"charges": "-1/-2", "above_valence_band_eV": 6.72, "below_conduction_band_eV": 1.23}]}, "ground_state": {"method": "r²SCAN", "program": "our DFT code", "energy_above_hull_meV_per_atom": 0, "magnetic_order": "none"}, "notes_on_the_results": {"notes": ["Charges from +2 to −2 were calculated, in a supercell of 128 atoms whose images lie 9.3 Å apart. There, at one mean-value k-point, away from Γ, VASP relaxed 13 defect structures with PBEsol, and then, with r²SCAN, the best at each charge that the defect held. A relaxation stops, often at its first step in the second functional, once it is predicted to gain under 4 meV more in the first or 8 meV in the second, and that gain is counted. One that runs out of steps may have up to 50 meV left. The size correction (after Kumagai and Oba) uses a static permittivity of 14 to 21 by axis. Of three sites it is on the one that is lowest at a charge of +2, by 0.03 and 0.20 eV in PBEsol. Its other charges were started only there, and on another site its levels may differ. Of the four sites that O has, only three were calculated.", "VASP then ran DD-RSH-CAM on five of the defect's structures and on the perfect cell, with the atoms held. Those are the states that were stable in r²SCAN or might become so, and the hybrid hasn't tested any other charge. The valence-band top is the perfect cell's highest level, moved by r²SCAN's step from its k-point to the true top, and the gap of 7.9 eV is DD-RSH-CAM's by our DFT code. These values leave out spin–orbit coupling, which narrows the ground state's gap by 0.05 eV. DD-RSH-CAM's share of exact exchange falls from 100% at short range to 28% at long range, which is the inverse of the crystal's electronic permittivity, and is half way between at 0.3 Å. Where a band edge is made of d levels whose shell isn't full, DD-RSH-CAM's gap can be far too wide: by 1 to 3 eV in the monoxides from MnO to NiO (Liu et al., 2020, J. Phys.: Condens. Matter 32, 015502). In our tests it is 0.7 eV too wide in TiO₂, whose shell is empty, and in LiCoO₂, whose cobalt has no moment, it is 6.5 eV where HSE06 gives 4.2.", "As the Fermi level rises through the gap, the defect's charge seems to go from +2 to +1, then 0, then −1, then −2. (+2/+1) lies 5.05 eV above the valence-band top and 2.90 eV below the conduction-band bottom. (+1/0) lies 5.76 eV above the valence-band top and 2.18 eV below the conduction-band bottom. (0/−1) lies 6.45 eV above the valence-band top and 1.50 eV below the conduction-band bottom. (−1/−2) lies 6.72 eV above the valence-band top and 1.23 eV below the conduction-band bottom.", "Counting from the valence-band top, the study from r²SCAN's energies, in HSE06's gap of 6.2 eV, has (+2/+1) at 3.83 eV; (+1/0) at 4.70 eV; (0/−1) at 5.35 eV; (−1/−2) at 5.59 eV. That puts (+2/+1) 2.38 eV, (+1/0) 1.52 eV, (0/−1) 0.86 eV and (−1/−2) 0.62 eV below HSE06's conduction-band bottom.", "At a charge of +2, its nearest Ta (at first 1.88 Å away) moves about 0.4 Å outwards, and its 5 nearest Li (at first 2.04 to 2.22 Å away) move by 0.2 to 0.4 Å outwards. At a charge of +1, with one unpaired electron and 57% of the atoms' spin on one Ta, its nearest Ta (at first 1.88 Å away) moves about 0.2 Å outwards, and its 5 nearest Li (at first 2.04 to 2.22 Å away) move by 0.1 to 0.3 Å outwards. At a charge of 0, its nearest Ta (at first 1.88 Å away) moves about 0.05 Å outwards, and its 5 nearest Li (at first 2.04 to 2.22 Å away) move about 0.05 Å outwards. At a charge of −1, with one unpaired electron and 51% of the atoms' spin on one Ta, its nearest Ta (at first 1.88 Å away) moves about 0.25 Å outwards, and its 5 nearest Li (at first 2.04 to 2.22 Å away) move by 0.1 to 0.3 Å outwards. At a charge of −2, its nearest Ta (at first 1.88 Å away) moves about 0.2 Å outwards, and its 5 nearest Li (at first 2.04 to 2.22 Å away) move by under 0.05 Å on average.", "At a charge of −1, DD-RSH-CAM leaves a force of 1.3 eV/Å, net of any in the perfect cell, on an atom, so that state might gain up to some tenths of an eV by relaxing.", "The study in r²SCAN has these doubts, which the hybrid hasn't tested. A separate search, for the crystal's neutral vacancies, which our DFT code relaxed from a learned potential's guesses, found this defect lower, with a formation energy at the valence-band top of 1.68 eV at a charge of 0, though perhaps on another site. So a stable charge or a level may be missing or wrong here.", "In the study in r²SCAN, the last electron at a charge of −1 and −2 is bound hardly more deeply, if at all, than one that traps itself in the perfect crystal, which gains 1.01 eV with its self-interaction avoided. So it may belong or pass to the host, and those charges may not be stable."]}, "run_times": {"this_property": ["Our DFT code, r²SCAN DFPT permittivity and Born charges with their ground state (32 atoms, 32 k-points, further k-points of its own for the field's response): 11 s on 16 vCPUs (AMD EPYC).", "Our DFT code, RPA@r²SCAN dielectric matrix at one q-point with its ground state (32 atoms, 2 k-points, 1,241 empty bands, 150 eV screening cutoff): 23 s on 16 vCPUs (AMD EPYC).", "Our DFT code, DD-RSH-CAM single point (32 atoms, 18 k-points): 42 s on 16 vCPUs (AMD EPYC).", "Our DFT code, DD-RSH-CAM's screened stand-in single point with band energies (32 atoms, 18 k-points, bands at 3 k-points): 95 s on 16 vCPUs (AMD EPYC).", "Our DFT code, r²SCAN single point (32 atoms, 32 k-points): 11 s on 4 vCPUs (AMD EPYC).", "Our DFT code, HSE06 single point with band energies (32 atoms, 18 k-points, bands at 3 k-points): 64 s on 16 vCPUs (AMD EPYC).", "Our DFT code, r²SCAN single point with band energies (32 atoms, 72 k-points, bands at 4 k-points): 7 s on 16 vCPUs (AMD EPYC).", "Our DFT code, r²SCAN DFPT Γ-point phonons, permittivity and Born charges with their ground state (32 atoms, 32 k-points, further k-points of its own for the field's response): 52 s on 16 vCPUs (AMD EPYC).", "pydefect, finite-size charge corrections, 19 runs: 2 to 6 s each on 4 vCPUs, summing to 64 s.", "Its runs, timed or not, include those on the perfect crystal, and the semilocal search for the defect's structures."]}}